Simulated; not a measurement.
{"formula": "MgCdS2", "space_group": "Pmn2_1", "property": "orbital make-up of the electronic states", "method": {"name": "r²SCAN, with Löwdin's projections of the states", "program": "our DFT code", "known_error": "In our tests on 61 crystals, our DFT code and VASP agreed within 0.05 eV on a centre and 1 point on a share nine times in ten, but another choice of orbitals often changes a share by 10 to 60% of itself, and typically moves a centre by 0.1 eV, or by 0.3 for an early metal's d and 0.7 for a metal's p."}, "notes": ["Our DFT code projects the states on free atoms' orbitals, made orthogonal by Löwdin's method, and our own script averages over energy, so counts and shares are approximate.", "A shell's centre is the mean energy of the middle 80% of its filled states, over all its element's atoms, and its marks are the means around their 10% and 90% points. Its count includes its share of the bonds, so a formally empty shell has one too.", "In our tests against measurement (in arXiv:1505.05245 and arXiv:2007.11150), r²SCAN put the d states of Zn and Cd 1.6 to 3.2 eV too high.", "Energies are from the valence-band top, and states are counted down to −17 eV. A shell may have gaps between its marks, so its centre is a mean and needn't be a level. Weight in a distant band can pull a mark far out, and the centre too.", "The shares of the highest filled and the lowest empty state are means over any states that are degenerate with them. Those within 0.3 eV can differ, since a flatter band nearby can outweigh that state.", "The remaining notes are on the crystal's structure and ground state.", "The gap in r²SCAN is typically 20 to 30% too narrow, by our tests."], "caution": "Some of these results are doubtful; see the notes after them.", "values": {"filled_shells": {"Cd 4d": {"electrons_per_atom": 10.0, "centre_eV": -7.67, "lower_mark_eV": -7.9, "upper_mark_eV": -7.3}, "S 3p": {"electrons_per_atom": 5.3, "centre_eV": -1.89, "lower_mark_eV": -4.0, "upper_mark_eV": -0.6}}, "shares_within_0.3_eV_of_the_valence_band_top_percent": {"S 3p": 96, "Cd 4d": 2, "the rest": 2}, "shares_within_0.3_eV_of_the_conduction_band_bottom_percent": {"S 3p": 15, "the rest": 84}, "shares_of_the_highest_filled_state_percent": {"S 3p": 98, "Cd 4d": 1, "the rest": 1}, "shares_of_the_lowest_empty_state_percent": {"S 3p": 10, "the rest": 90}}, "structure": {"cell": {"a": 3.721, "b": 7.253, "c": 6.53}, "sites": [["Mg", "2a", 0, 0.154, 0], ["Cd", "2a", 0, 0.618, 0.0509], ["S", "2a", 0, 0.6169, 0.6643], ["S", "2a", 0, 0.9059, 0.253]], "relaxed_in": "r²SCAN", "starting_structure": "a calculated one from the Alexandria database"}, "ground_state": {"method": "r²SCAN", "program": "our DFT code", "energy_above_hull_meV_per_atom": 89, "magnetic_order": "none"}, "notes_on_the_results": {"notes": ["The rest of the states lies in shells that aren't named, such as most elements' outer s, or in no orbital, as between the atoms. At the conduction-band bottom it is so large that the named shells are a poor description. Most metals' empty p shells aren't projected on, so their neighbours' counts and shares take in part of that weight.", "The remaining notes are on the crystal's structure and ground state.", "Another structure of this formula, one built by analogy in space group P-4m2, lies 71 meV per atom below the crystal."]}, "run_times": {"this_property": ["Our DFT code, r²SCAN single point with density of states (8 atoms, 112 k-points, 1,080-point k-mesh for the density of states): 16 s on 16 vCPUs (Intel Xeon)."]}}